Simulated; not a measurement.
{"series": "HfO2 with 2n Al on cation sites and n anion vacancies, in a cell of 32 formula units, as a (001) film at -2% strain", "what_changes": "the number n", "about": "These values are gathered from the members' own records, and the series may have further members that aren't given here. A pair of members is compared in the methods that have both. The methods disagree on it if two put it in opposite orders, each by more than any stated margin, and it's otherwise too close to tell if one is within that margin. Signs are counted likewise. A percentage is null where the mean size is within the margin. Agreement between methods doesn't show that they're right.", "quantities": [{"quantity": "the monoclinic (P2₁/c) phase's energy over that of the polar phase in the film's named orientation, in meV per formula unit", "methods_and_checks": ["DFT, from structures that the learned potential PET-MAD proposed. Each semilocal functional has its own relaxations, and any other method is a single point on those of r²SCAN+rVV10. A film is a bulk cell, strained from its own composition's stress-free polar phase. This phase takes its lowest orientation on that plane in r²SCAN+rVV10, while the polar one that it's set against isn't turned. The other methods mostly keep that orientation, which needn't be their lowest. The nearest checks against measurements follow, for r²SCAN+rVV10. The tetragonal phase's energy over the monoclinic's at 0 K, against the heats of that change in hot HfO2 and ZrO2: 28% too high on 2 values (mark 30%); the change is 98% off. This missed our marks. Whether the dopants with which one lab found a high remanent polarisation (Y, La, Sr, Ba, Nd, Sm and Er) favour polar over monoclinic HfO2, at 6.25%, more than those with a low one (Al, Ga, In, Mg, Co and Ni): 42 of 42 pairs go the right way. This met our marks. The order within either group wasn't tested. Which way HfO2's phases move with more Y, Sr, Ba, Mg or Ce, against experiment: 5 of 6 go the right way. This met our marks. The wrong one is Mg's."], "members": [{"member": "n = 0 (Hf32O64)", "r²SCAN+rVV10": -36.4, "r²SCAN": -52.6, "PBEsol": -51.6, "LDA": -40.5, "HSE06": -56.7, "RPA@r²SCAN": -33.0}, {"member": "n = 1 (Hf30Al2O63)", "r²SCAN+rVV10": -32.2, "r²SCAN": -47.0, "PBEsol": -46.2, "LDA": -35.3, "HSE06": -52.4}, {"member": "n = 2 (Hf28Al4O62)", "note": "Its own record lists a doubt. Of two searches for the stress-free polar phase, before any neutral vacancy was added, the less distorted cell was kept, which lay 17% of the way to another phase or variant. The other, at 26%, was 27 meV per formula unit lower in r²SCAN+rVV10.", "r²SCAN": -73.7, "PBEsol": -78.1, "LDA": -74.0, "HSE06": -78.5}]}, {"quantity": "the tetragonal (P4₂/nmc) phase's energy over that of the polar phase in the film's named orientation, in meV per formula unit", "methods_and_checks": ["DFT, from structures that the learned potential PET-MAD proposed. Each semilocal functional has its own relaxations, and any other method is a single point on those of r²SCAN+rVV10. A film is a bulk cell, strained from its own composition's stress-free polar phase. This phase takes its lowest orientation on that plane in r²SCAN+rVV10, while the polar one that it's set against isn't turned. The other methods mostly keep that orientation, which needn't be their lowest. The nearest checks against measurements follow, for r²SCAN+rVV10. The tetragonal phase's energy over the monoclinic's at 0 K, against the heats of that change in hot HfO2 and ZrO2: 28% too high on 2 values (mark 30%); the change is 98% off. This missed our marks. Whether the dopants with which one lab found a high remanent polarisation (Y, La, Sr, Ba, Nd, Sm and Er) favour polar over monoclinic HfO2, at 6.25%, more than those with a low one (Al, Ga, In, Mg, Co and Ni): 42 of 42 pairs go the right way. This met our marks. The order within either group wasn't tested. Which way HfO2's phases move with more Y, Sr, Ba, Mg or Ce, against experiment: 5 of 6 go the right way. This met our marks. The wrong one is Mg's."], "members": [{"member": "n = 0 (Hf32O64)", "r²SCAN+rVV10": 74.9, "r²SCAN": 77.1, "PBEsol": 68.4, "LDA": 60.4, "HSE06": 61.9, "RPA@r²SCAN": 68.8}, {"member": "n = 1 (Hf30Al2O63)", "note": "Its own record lists a doubt. The cell that is listed as tetragonal is so only on average. It has distorted with the cell's own period, and only 38% of the Hf and Zr that could have eight bonds keep them. An undistorted tetragonal phase would lie higher.", "r²SCAN+rVV10": 16.1, "r²SCAN": 16.3, "PBEsol": 16.0, "LDA": 12.2, "HSE06": 5.1}, {"member": "n = 2 (Hf28Al4O62)", "note": "Its own record lists a doubt. Of two searches for the stress-free polar phase, before any neutral vacancy was added, the less distorted cell was kept, which lay 17% of the way to another phase or variant. The other, at 26%, was 27 meV per formula unit lower in r²SCAN+rVV10. The cell that is listed as tetragonal is so only on average. It has distorted with the cell's own period, and only 33% of the Hf and Zr that could have eight bonds keep them. An undistorted tetragonal phase would lie higher.", "r²SCAN": -53.2, "PBEsol": -53.9, "LDA": -61.7, "HSE06": -72.4}]}, {"quantity": "the best-oriented polar phase's energy over that of the polar phase in the film's named orientation, in meV per formula unit", "methods_and_checks": ["DFT, from structures that the learned potential PET-MAD proposed. Each semilocal functional has its own relaxations, and any other method is a single point on those of r²SCAN+rVV10. A film is a bulk cell, strained from its own composition's stress-free polar phase. This phase takes its lowest orientation on that plane in r²SCAN+rVV10, while the polar one that it's set against isn't turned. The other methods mostly keep that orientation, which needn't be their lowest. The nearest checks against measurements follow, for r²SCAN+rVV10. The tetragonal phase's energy over the monoclinic's at 0 K, against the heats of that change in hot HfO2 and ZrO2: 28% too high on 2 values (mark 30%); the change is 98% off. This missed our marks. Whether the dopants with which one lab found a high remanent polarisation (Y, La, Sr, Ba, Nd, Sm and Er) favour polar over monoclinic HfO2, at 6.25%, more than those with a low one (Al, Ga, In, Mg, Co and Ni): 42 of 42 pairs go the right way. This met our marks. The order within either group wasn't tested. Which way HfO2's phases move with more Y, Sr, Ba, Mg or Ce, against experiment: 5 of 6 go the right way. This met our marks. The wrong one is Mg's."], "members": [{"member": "n = 0 (Hf32O64)", "r²SCAN+rVV10": -24.0, "r²SCAN": -22.9, "PBEsol": -22.9, "LDA": -24.3, "HSE06": -34.7, "RPA@r²SCAN": -24.8}, {"member": "n = 1 (Hf30Al2O63)", "r²SCAN+rVV10": -18.4, "r²SCAN": -16.1, "PBEsol": -18.2, "LDA": -20.7, "HSE06": -29.5}, {"member": "n = 2 (Hf28Al4O62)", "note": "Its own record lists a doubt. Of two searches for the stress-free polar phase, before any neutral vacancy was added, the less distorted cell was kept, which lay 17% of the way to another phase or variant. The other, at 26%, was 27 meV per formula unit lower in r²SCAN+rVV10. In r²SCAN, the best-oriented polar phase relaxed to a structure nearer to the Pbcn phase.", "r²SCAN+rVV10": -10.8, "PBEsol": -10.6, "LDA": -13.0, "HSE06": -28.6}], "agreement": {"margin": 2.0, "all methods": {"on_each_member's_sign": {"agree": 3, "disagree": 0}, "on_each_pair's_order": {"agree": 2, "disagree": 0, "too_close_to_tell": 1}}, "PBEsol against r²SCAN+rVV10": {"on_each_member's_sign": {"agree": 3, "disagree": 0}, "on_each_pair's_order": {"agree": 3, "disagree": 0}, "mean_difference": 0.5, "mean_absolute_difference_as_percent_of_the_mean_size": 2.8, "mean_absolute_difference_in_changes_between_members_as_percent_of_their_mean_size": 6.8}, "LDA against r²SCAN+rVV10": {"on_each_member's_sign": {"agree": 3, "disagree": 0}, "on_each_pair's_order": {"agree": 3, "disagree": 0}, "mean_difference": -1.6, "mean_absolute_difference_as_percent_of_the_mean_size": 9.0, "mean_absolute_difference_in_changes_between_members_as_percent_of_their_mean_size": 15.2}, "HSE06 against r²SCAN+rVV10": {"on_each_member's_sign": {"agree": 3, "disagree": 0}, "on_each_pair's_order": {"agree": 2, "disagree": 0, "too_close_to_tell": 1}, "mean_difference": -13.2, "mean_absolute_difference_as_percent_of_the_mean_size": 74.4, "mean_absolute_difference_in_changes_between_members_as_percent_of_their_mean_size": 53.8}, "r²SCAN against r²SCAN+rVV10": {"on_each_member's_sign": {"agree": 2, "disagree": 0}, "on_each_pair's_order": {"agree": 1, "disagree": 0}, "mean_difference": 1.7, "mean_absolute_difference_as_percent_of_the_mean_size": 8.0, "mean_absolute_difference_in_changes_between_members_as_percent_of_their_mean_size": 21.4}}}, {"quantity": "the polar phase's gap, in eV", "methods_and_checks": ["DFT, from structures that the learned potential PET-MAD proposed. Each semilocal functional has its own relaxations, and any other method is a single point on those of r²SCAN+rVV10. A film is a bulk cell, strained from its own composition's stress-free polar phase. The gap counts a defect's level. The nearest checks against measurements follow. The HSE06 gap, against a film of Hf0.5Zr0.5O2: 6% too high on 1 value (mark 10%). This met our marks."], "members": [{"member": "n = 0 (Hf32O64)", "r²SCAN+rVV10": 4.96, "r²SCAN": 4.97, "PBEsol": 4.35, "LDA": 4.32, "HSE06": 6.13, "G₀W₀@r²SCAN": 6.52}, {"member": "n = 1 (Hf30Al2O63)", "r²SCAN+rVV10": 4.35, "r²SCAN": 4.37, "PBEsol": 3.84, "LDA": 3.85, "HSE06": 5.5}, {"member": "n = 2 (Hf28Al4O62)", "note": "Its own record lists a doubt. Of two searches for the stress-free polar phase, before any neutral vacancy was added, the less distorted cell was kept, which lay 17% of the way to another phase or variant. The other, at 26%, was 27 meV per formula unit lower in r²SCAN+rVV10.", "r²SCAN+rVV10": 4.28, "r²SCAN": 4.38, "PBEsol": 3.78, "LDA": 3.7, "HSE06": 5.44}], "agreement": {"margin": 0.03, "all methods": {"on_each_member's_sign": {"agree": 3, "disagree": 0}, "on_each_pair's_order": {"agree": 2, "disagree": 0, "too_close_to_tell": 1}}, "r²SCAN against r²SCAN+rVV10": {"on_each_member's_sign": {"agree": 3, "disagree": 0}, "on_each_pair's_order": {"agree": 2, "disagree": 0, "too_close_to_tell": 1}, "mean_difference": 0.0433, "mean_absolute_difference_as_percent_of_the_mean_size": 1.0, "mean_absolute_difference_in_changes_between_members_as_percent_of_their_mean_size": 13.2}, "PBEsol against r²SCAN+rVV10": {"on_each_member's_sign": {"agree": 3, "disagree": 0}, "on_each_pair's_order": {"agree": 3, "disagree": 0}, "mean_difference": -0.54, "mean_absolute_difference_as_percent_of_the_mean_size": 11.9, "mean_absolute_difference_in_changes_between_members_as_percent_of_their_mean_size": 16.2}, "LDA against r²SCAN+rVV10": {"on_each_member's_sign": {"agree": 3, "disagree": 0}, "on_each_pair's_order": {"agree": 3, "disagree": 0}, "mean_difference": -0.573, "mean_absolute_difference_as_percent_of_the_mean_size": 12.7, "mean_absolute_difference_in_changes_between_members_as_percent_of_their_mean_size": 20.6}, "HSE06 against r²SCAN+rVV10": {"on_each_member's_sign": {"agree": 3, "disagree": 0}, "on_each_pair's_order": {"agree": 3, "disagree": 0}, "mean_difference": 1.16, "mean_absolute_difference_as_percent_of_the_mean_size": 25.6, "mean_absolute_difference_in_changes_between_members_as_percent_of_their_mean_size": 2.9}}}, {"quantity": "the barrier to uniform reversal by the tetragonal structure, in meV per formula unit", "methods_and_checks": ["DFT, from structures that the learned potential PET-MAD proposed. Each semilocal functional has its own relaxations, and any other method is a single point on those of r²SCAN+rVV10. A film is a bulk cell, strained from its own composition's stress-free polar phase. A barrier is its top over the starting state, so it leaves out the larger climb from any lower structure on the way. Barriers have no measured values. The nearest checks against measurements follow, for r²SCAN+rVV10. The steepest slope of a uniform reversal's energy against its polarisation, on the route where it's least, against the coercive fields along c of (111) HfO2 films with Ce, Y or Zr: 7.7 times as large on 5 values (mark 50%). This missed our marks. Films switch by nuclei and moving walls."], "members": [{"member": "n = 0 (Hf32O64)", "r²SCAN+rVV10": 90.6, "r²SCAN": 90.0, "PBEsol": 83.0, "LDA": 80.6, "HSE06": 81.9, "RPA@r²SCAN": 85.4}, {"member": "n = 1 (Hf30Al2O63)", "r²SCAN+rVV10": 73.1, "r²SCAN": 74.6, "PBEsol": 66.9, "LDA": 68.5, "HSE06": 67.1}, {"member": "n = 2 (Hf28Al4O62)", "note": "No value, for a reason that its own record gives."}], "agreement": {"margin": 2.0, "all methods": {"on_each_member's_sign": {"agree": 2, "disagree": 0}, "on_each_pair's_order": {"agree": 1, "disagree": 0}}, "r²SCAN against r²SCAN+rVV10": {"on_each_member's_sign": {"agree": 2, "disagree": 0}, "on_each_pair's_order": {"agree": 1, "disagree": 0}, "mean_difference": 0.45, "mean_absolute_difference_as_percent_of_the_mean_size": 1.3, "mean_absolute_difference_in_changes_between_members_as_percent_of_their_mean_size": 12.0}, "PBEsol against r²SCAN+rVV10": {"on_each_member's_sign": {"agree": 2, "disagree": 0}, "on_each_pair's_order": {"agree": 1, "disagree": 0}, "mean_difference": -6.9, "mean_absolute_difference_as_percent_of_the_mean_size": 8.4, "mean_absolute_difference_in_changes_between_members_as_percent_of_their_mean_size": 8.0}, "LDA against r²SCAN+rVV10": {"on_each_member's_sign": {"agree": 2, "disagree": 0}, "on_each_pair's_order": {"agree": 1, "disagree": 0}, "mean_difference": -7.3, "mean_absolute_difference_as_percent_of_the_mean_size": 8.9, "mean_absolute_difference_in_changes_between_members_as_percent_of_their_mean_size": 30.9}, "HSE06 against r²SCAN+rVV10": {"on_each_member's_sign": {"agree": 2, "disagree": 0}, "on_each_pair's_order": {"agree": 1, "disagree": 0}, "mean_difference": -7.35, "mean_absolute_difference_as_percent_of_the_mean_size": 9.0, "mean_absolute_difference_in_changes_between_members_as_percent_of_their_mean_size": 15.4}}}, {"quantity": "the barrier to uniform reversal across the cation planes, in meV per formula unit", "methods_and_checks": ["DFT, from structures that the learned potential PET-MAD proposed. Each semilocal functional has its own relaxations, and any other method is a single point on those of r²SCAN+rVV10. A film is a bulk cell, strained from its own composition's stress-free polar phase. A barrier is its top over the starting state, so it leaves out the larger climb from any lower structure on the way. Barriers have no measured values. The nearest checks against measurements follow, for r²SCAN+rVV10. The steepest slope of a uniform reversal's energy against its polarisation, on the route where it's least, against the coercive fields along c of (111) HfO2 films with Ce, Y or Zr: 7.7 times as large on 5 values (mark 50%). This missed our marks. Films switch by nuclei and moving walls."], "members": [{"member": "n = 0 (Hf32O64)", "note": "Its own record lists a doubt. In LDA the band across the cation planes settled on another way than in r²SCAN+rVV10, so its top (142.1 meV per formula unit) isn't counted as this route's barrier.", "r²SCAN+rVV10": 164.6, "r²SCAN": 173.9, "PBEsol": 168.0, "HSE06": 188.9, "RPA@r²SCAN": 181.8}, {"member": "n = 1 (Hf30Al2O63)", "r²SCAN+rVV10": 135.0, "r²SCAN": 146.9, "PBEsol": 133.7, "LDA": 130.6, "HSE06": 155.1}, {"member": "n = 2 (Hf28Al4O62)", "note": "Its own record lists a doubt. Of two searches for the stress-free polar phase, before any neutral vacancy was added, the less distorted cell was kept, which lay 17% of the way to another phase or variant. The other, at 26%, was 27 meV per formula unit lower in r²SCAN+rVV10.", "r²SCAN+rVV10": 158.1, "r²SCAN": 178.1, "PBEsol": 153.5, "LDA": 143.9, "HSE06": 188.1}], "agreement": {"margin": 2.0, "all methods": {"on_each_member's_sign": {"agree": 3, "disagree": 0}, "on_each_pair's_order": {"agree": 2, "disagree": 1}}, "r²SCAN against r²SCAN+rVV10": {"on_each_member's_sign": {"agree": 3, "disagree": 0}, "on_each_pair's_order": {"agree": 2, "disagree": 1}, "mean_difference": 13.7, "mean_absolute_difference_as_percent_of_the_mean_size": 9.0, "mean_absolute_difference_in_changes_between_members_as_percent_of_their_mean_size": 36.1}, "PBEsol against r²SCAN+rVV10": {"on_each_member's_sign": {"agree": 3, "disagree": 0}, "on_each_pair's_order": {"agree": 3, "disagree": 0}, "mean_difference": -0.833, "mean_absolute_difference_as_percent_of_the_mean_size": 2.0, "mean_absolute_difference_in_changes_between_members_as_percent_of_their_mean_size": 27.0}, "HSE06 against r²SCAN+rVV10": {"on_each_member's_sign": {"agree": 3, "disagree": 0}, "on_each_pair's_order": {"agree": 2, "disagree": 0, "too_close_to_tell": 1}, "mean_difference": 24.8, "mean_absolute_difference_as_percent_of_the_mean_size": 16.3, "mean_absolute_difference_in_changes_between_members_as_percent_of_their_mean_size": 33.4}, "LDA against r²SCAN+rVV10": {"on_each_member's_sign": {"agree": 2, "disagree": 0}, "on_each_pair's_order": {"agree": 1, "disagree": 0}, "mean_difference": -9.3, "mean_absolute_difference_as_percent_of_the_mean_size": 6.3, "mean_absolute_difference_in_changes_between_members_as_percent_of_their_mean_size": 42.4}}}, {"quantity": "the barrier on the lowest free path found, in meV per formula unit", "methods_and_checks": ["DFT, from structures that the learned potential PET-MAD proposed. Each semilocal functional has its own relaxations, and any other method is a single point on those of r²SCAN+rVV10. A film is a bulk cell, strained from its own composition's stress-free polar phase. A barrier is its top over the starting state, so it leaves out the larger climb from any lower structure on the way. On a free path the rows of atoms needn't reverse in step, so its barrier depends on the cell's size. The main method is r²SCAN+rVV10. The other methods have only the saddle that is highest in the main one. Barriers have no measured values. The nearest checks against measurements follow, for r²SCAN+rVV10. The steepest slope of a uniform reversal's energy against its polarisation, on the route where it's least, against the coercive fields along c of (111) HfO2 films with Ce, Y or Zr: 7.7 times as large on 5 values (mark 50%). This missed our marks. Films switch by nuclei and moving walls."], "members": [{"member": "n = 0 (Hf32O64)", "r²SCAN+rVV10": 33.2, "r²SCAN": 34.0, "PBEsol": 32.2, "LDA": 34.0, "HSE06": 36.1}, {"member": "n = 1 (Hf30Al2O63)", "note": "Its own record lists a doubt. In PET-MAD the free path passes through a structure 47 meV per formula unit below both polar states. The barrier that is given counts from the start, and the climb out of that structure is larger.", "r²SCAN+rVV10": 36.0, "r²SCAN": 37.0, "PBEsol": 34.4, "LDA": 36.0, "HSE06": 38.8}, {"member": "n = 2 (Hf28Al4O62)", "note": "Its own record lists a doubt. Of two searches for the stress-free polar phase, before any neutral vacancy was added, the less distorted cell was kept, which lay 17% of the way to another phase or variant. The other, at 26%, was 27 meV per formula unit lower in r²SCAN+rVV10. On the free path HSE06 has only a point at the r²SCAN+rVV10 top, and is much lower there. Its own top may lie elsewhere on that path and be higher.", "r²SCAN+rVV10": 5.9, "r²SCAN": 6.1, "PBEsol": 5.2, "LDA": 1.5, "HSE06": 1.8}], "agreement": {"margin": 2.0, "all methods": {"on_each_member's_sign": {"agree": 2, "disagree": 0, "too_close_to_tell": 1}, "on_each_pair's_order": {"agree": 2, "disagree": 0, "too_close_to_tell": 1}}, "r²SCAN against r²SCAN+rVV10": {"on_each_member's_sign": {"agree": 3, "disagree": 0}, "on_each_pair's_order": {"agree": 3, "disagree": 0}, "mean_difference": 0.667, "mean_absolute_difference_as_percent_of_the_mean_size": 2.7, "mean_absolute_difference_in_changes_between_members_as_percent_of_their_mean_size": 2.7}, "PBEsol against r²SCAN+rVV10": {"on_each_member's_sign": {"agree": 3, "disagree": 0}, "on_each_pair's_order": {"agree": 3, "disagree": 0}, "mean_difference": -1.1, "mean_absolute_difference_as_percent_of_the_mean_size": 4.4, "mean_absolute_difference_in_changes_between_members_as_percent_of_their_mean_size": 3.0}, "LDA against r²SCAN+rVV10": {"on_each_member's_sign": {"agree": 2, "disagree": 0, "too_close_to_tell": 1}, "on_each_pair's_order": {"agree": 2, "disagree": 0, "too_close_to_tell": 1}, "mean_difference": -1.2, "mean_absolute_difference_as_percent_of_the_mean_size": 6.9, "mean_absolute_difference_in_changes_between_members_as_percent_of_their_mean_size": 17.3}, "HSE06 against r²SCAN+rVV10": {"on_each_member's_sign": {"agree": 2, "disagree": 0, "too_close_to_tell": 1}, "on_each_pair's_order": {"agree": 3, "disagree": 0}, "mean_difference": 0.533, "mean_absolute_difference_as_percent_of_the_mean_size": 13.0, "mean_absolute_difference_in_changes_between_members_as_percent_of_their_mean_size": 23.3}}}, {"quantity": "the polarisation that reverses by the tetragonal structure, in μC/cm²", "methods_and_checks": ["DFT, from structures that the learned potential PET-MAD proposed. Each semilocal functional has its own relaxations, and any other method is a single point on those of r²SCAN+rVV10. A film is a bulk cell, strained from its own composition's stress-free polar phase. The nearest checks against measurements follow, for r²SCAN+rVV10. The polarisation by the tetragonal route, against spontaneous ones inferred from Y-doped HfO2 films: 12% off on 3 values (mark 20%). This met our marks. That polarisation, against √3 times the remanent one of (111) HfO2 films with Ce, Y or Zr: 2.1 times as large on 5 values (mark 20%); the changes are 46% off; 2 of 2 go the right way. This missed our marks. A remanent value counts only the part of a film that is polar and switches."], "members": [{"member": "n = 0 (Hf32O64)", "r²SCAN+rVV10": 60.4, "r²SCAN": 58.7, "PBEsol": 60.4, "LDA": 62.2}, {"member": "n = 1 (Hf30Al2O63)", "r²SCAN+rVV10": 52.0, "r²SCAN": 50.4, "PBEsol": 52.6, "LDA": 54.0}, {"member": "n = 2 (Hf28Al4O62)", "note": "Its own record lists a doubt. Of two searches for the stress-free polar phase, before any neutral vacancy was added, the less distorted cell was kept, which lay 17% of the way to another phase or variant. The other, at 26%, was 27 meV per formula unit lower in r²SCAN+rVV10. In LDA, the reversed state of the route by the tetragonal structure relaxed to a structure nearer to the tetragonal phase.", "r²SCAN+rVV10": 39.7, "r²SCAN": 39.3, "PBEsol": 39.5}], "agreement": {"margin": 0.3, "all methods": {"on_each_member's_sign": {"agree": 3, "disagree": 0}, "on_each_pair's_order": {"agree": 3, "disagree": 0}}, "r²SCAN against r²SCAN+rVV10": {"on_each_member's_sign": {"agree": 3, "disagree": 0}, "on_each_pair's_order": {"agree": 3, "disagree": 0}, "mean_difference": -1.23, "mean_absolute_difference_as_percent_of_the_mean_size": 2.4, "mean_absolute_difference_in_changes_between_members_as_percent_of_their_mean_size": 6.3}, "PBEsol against r²SCAN+rVV10": {"on_each_member's_sign": {"agree": 3, "disagree": 0}, "on_each_pair's_order": {"agree": 3, "disagree": 0}, "mean_difference": 0.133, "mean_absolute_difference_as_percent_of_the_mean_size": 0.5, "mean_absolute_difference_in_changes_between_members_as_percent_of_their_mean_size": 3.9}, "LDA against r²SCAN+rVV10": {"on_each_member's_sign": {"agree": 2, "disagree": 0}, "on_each_pair's_order": {"agree": 1, "disagree": 0}, "mean_difference": 1.9, "mean_absolute_difference_as_percent_of_the_mean_size": 3.4, "mean_absolute_difference_in_changes_between_members_as_percent_of_their_mean_size": 2.4}}}, {"quantity": "the polarisation that reverses across the cation planes, in μC/cm²", "methods_and_checks": ["DFT, from structures that the learned potential PET-MAD proposed. Each semilocal functional has its own relaxations, and any other method is a single point on those of r²SCAN+rVV10. A film is a bulk cell, strained from its own composition's stress-free polar phase. The nearest checks against measurements follow, for r²SCAN+rVV10. The polarisation by the tetragonal route, against spontaneous ones inferred from Y-doped HfO2 films: 12% off on 3 values (mark 20%). This met our marks. That polarisation, against √3 times the remanent one of (111) HfO2 films with Ce, Y or Zr: 2.1 times as large on 5 values (mark 20%); the changes are 46% off; 2 of 2 go the right way. This missed our marks. A remanent value counts only the part of a film that is polar and switches."], "members": [{"member": "n = 0 (Hf32O64)", "r²SCAN+rVV10": 66.7, "r²SCAN": 67.8, "PBEsol": 66.7, "LDA": 67.1}, {"member": "n = 1 (Hf30Al2O63)", "r²SCAN+rVV10": 70.7, "r²SCAN": 71.5, "PBEsol": 70.1, "LDA": 70.8}, {"member": "n = 2 (Hf28Al4O62)", "note": "Its own record lists a doubt. Of two searches for the stress-free polar phase, before any neutral vacancy was added, the less distorted cell was kept, which lay 17% of the way to another phase or variant. The other, at 26%, was 27 meV per formula unit lower in r²SCAN+rVV10.", "r²SCAN+rVV10": 82.9, "r²SCAN": 84.1, "PBEsol": 82.3, "LDA": 82.3}], "agreement": {"margin": 0.3, "all methods": {"on_each_member's_sign": {"agree": 3, "disagree": 0}, "on_each_pair's_order": {"agree": 3, "disagree": 0}}, "r²SCAN against r²SCAN+rVV10": {"on_each_member's_sign": {"agree": 3, "disagree": 0}, "on_each_pair's_order": {"agree": 3, "disagree": 0}, "mean_difference": 1.03, "mean_absolute_difference_as_percent_of_the_mean_size": 1.4, "mean_absolute_difference_in_changes_between_members_as_percent_of_their_mean_size": 2.5}, "PBEsol against r²SCAN+rVV10": {"on_each_member's_sign": {"agree": 3, "disagree": 0}, "on_each_pair's_order": {"agree": 3, "disagree": 0}, "mean_difference": -0.4, "mean_absolute_difference_as_percent_of_the_mean_size": 0.5, "mean_absolute_difference_in_changes_between_members_as_percent_of_their_mean_size": 3.7}, "LDA against r²SCAN+rVV10": {"on_each_member's_sign": {"agree": 3, "disagree": 0}, "on_each_pair's_order": {"agree": 3, "disagree": 0}, "mean_difference": -0.0333, "mean_absolute_difference_as_percent_of_the_mean_size": 0.5, "mean_absolute_difference_in_changes_between_members_as_percent_of_their_mean_size": 6.2}}}]}